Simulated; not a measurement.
{"formula": "Sc5Co2Pd", "space_group": "I4/mcm", "property": "a calculation that gave no result", "of": {"calculation": "a calculation of field gradients", "settings": {"element": "Sc", "spin_orbit": false}}, "method": {"name": "a calculation of field gradients, for the crystal as relaxed in r²SCAN", "program": "dft"}, "notes": ["The remaining notes are on the crystal's structure and ground state.", "r²SCAN puts the magnetic metals Cr, Fe and Co too low in energy beside many of their compounds, so one that has been made can seem unstable, most of all where that element is among its competing phases."], "caution": "The crystal's structure or ground state is in some doubt; see the notes after the results.", "structure": {"cell": {"a": 6.694, "c": 13.401}, "sites": [["Sc", "4c", 0, 0, 0], ["Sc", "16l", 0.1754, 0.6754, 0.1403], ["Co", "8h", 0.3836, 0.8836, 0], ["Pd", "4a", 0, 0, 0.25]], "relaxed_in": "r²SCAN", "starting_structure": "a calculated one from the Alexandria database"}, "ground_state": {"method": "r²SCAN", "program": "dft", "energy_above_hull_meV_per_atom": 55, "magnetic_order": "antiferromagnetic", "kind_of_order_is_decided_in_this_method": false}, "notes_on_the_results": {"notes": ["The electrons settled in another state when they were calculated again.", "The remaining notes are on the crystal's structure and ground state.", "The magnetic order is undecided, since the lowest states are too close to rank with confidence. DFT often gives a metal weak moments that the real one lacks, so this one's may not be real.", "In its magnetic order, a distortion strains the crystal by up to 0.3%, which is averaged out in the structure that is given."]}, "run_times": {"this_calculation": ["r²SCAN single point with electric field gradients, 5 runs (32 atoms, spin-polarised): from 2.8 min to 7.8 min (both of those: 90 k-points) on 16 vCPUs, summing to 26 min."]}}